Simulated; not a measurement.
{"formula": "Y6Mg23Pt", "space_group": "Fm-3m", "property": "optical response and colour of a metal", "method": {"name": "r²SCAN", "program": "dft", "known_error": "In our tests on 21 metals, its reflectance near 633 nm missed the measured one by 4 percentage points in the median, but by 19 to 28 in copper, TiN and AuAl₂, and in an earlier test by 38 in VN."}, "notes": ["The spectrum is that of independent particles, without local fields or spin–orbit coupling. The free electrons' damping isn't calculated, but taken as 0.1 eV. The transitions between bands are smeared by 0.1 eV, and their lifetimes, which would smooth peaks and dips, are left out.", "A reflectance is a flat surface's at normal incidence, and the colour is that of its mirror reflection in daylight. They and ε are means over polarisations. The film is free-standing and has that mean ε, and the sunlight is AM1.5G. The sphere is far smaller than the wavelength, and a value for a range is a mean over photon energy.", "The lowest plasmon is taken as the first energy at which ε₁ rises through zero with an ε₂ under 2, or under 5 if that zero is sharp. The strongest peak of energy loss can lie far higher. Over 8 eV ε₁ often grazes zero, so the plasmon can be many eV wide, and another zero could have counted. Its energy hasn't been tested against measurement."], "structure": {"cell": {"a": 14.318}, "sites": [["Y", "24e", 0.3041, 0, 0], ["Mg", "4a", 0, 0, 0], ["Mg", "24d", 0, 0.25, 0.25], ["Mg", "32f", 0.1206, 0.1206, 0.1206], ["Mg", "32f", 0.3298, 0.3298, 0.3298], ["Pt", "4b", 0.5, 0.5, 0.5]], "relaxed_in": "r²SCAN", "starting_structure": "a guess, made by putting other elements into another crystal's structure, and relaxing or resizing it with learned potentials"}, "values": {"unscreened_plasma_energy_of_free_electrons_eV": 2.3, "lowest_plasmon_eV": 11.41, "interband_onset_eV": null, "reflectance_percent": {"450 nm": 69, "550 nm": 69, "633 nm": 69, "650 nm": 68}, "permittivity_at_633_nm": {"ε1": -13, "ε2": 20}, "interband_ε2": {"0.5 eV": 113, "0.75 eV": 73, "1 eV": 55, "1.25 eV": 42, "1.5 eV": 24, "2 eV": 19, "3 eV": 7.8, "5 eV": 3.0}, "plasmonic_quality_−ε1/ε2_at_633_nm": 0.65, "colour_CIELAB": {"L*": 87, "a*": 0, "b*": 0, "C*": 0}, "sunlight_absorbed_by_an_opaque_piece_percent": 28, "daylight_through_a_10_nm_film_percent": 23, "absorption_of_a_small_sphere_in_water_um2_per_um3": {"400 to 700 nm": 16, "700 to 1350 nm": 3.6}, "mean_interband_ε2_from_800_to_2500_nm": 59}, "ground_state": {"method": "r²SCAN", "program": "dft", "energy_above_hull_meV_per_atom": 0, "magnetic_order": "none"}, "notes_on_the_results": {"notes": ["With the transitions between bands, the lowest plasmon lies at 11.41 eV, where the mean ε₁ rises through zero and ε₂, with the free electrons' part, is 0.17.", "The mean ε₂ of the transitions between bands is already over 1 at 0.3 eV, the lowest energy that is looked at, so no onset is given. A clear window, in which it stays under 1 just above the plasmon, is looked for only where the plasmon lies under 5 eV.", "The absorption of a small sphere of it in water has no strong, clear peak between 0.5 and 5 eV, but rises to 175 μm² per μm³ by 5 eV. The sphere's plasmon needs ε₁ near −3.5 and a small ε₂."]}, "run_times": {"this_property": ["r²SCAN single point with independent-particle optics (30 atoms, 5×5×5 k-mesh, 397 bands, k·p interpolation between the k-points): 62 s on 16 vCPUs (Intel Xeon)."]}}